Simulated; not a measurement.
{"formula": "Ca2ScPt4Si3", "space_group": "P-4m2", "property": "relaxed structure and formation energy", "method": {"name": "r²SCAN", "program": "our DFT code", "known_error": "On alloys and other crystals with few anions or none in our tests, it missed measured formation enthalpies by 0.05 eV per atom and volumes by 1.5% on average. Its competing phases and elements may have used any of our builds. Put on one zero, their energies agreed within 0.13 meV per atom in nine of ten, but about one magnetic run in fifty ended in another state."}, "notes": ["A learned potential took the relaxation's first steps, and DFT finished it. No distortion of lower symmetry was looked for, except any that an order of spins or orbitals brings, so the crystal may be unstable against one.", "The values with spin–orbit coupling rest on a further run, with no atom moved. All the others leave it out. In our tests on six compounds, our DFT code and VASP differed by 0.01 eV per atom on average in the coupling's effect on the formation energy.", "The hull is built from a list of measured and predicted phases of these elements, in the same method. Most of those were relaxed by a learned potential and then loosely by DFT, which in a few left the potential's cell as it was.", "In our tests the cohesive energies of 22 transition metals missed by 0.4 eV per atom on average, and a compound carries its elements' errors in proportion.", "The states at the Fermi level are averaged over about 0.1 eV.", "A label such as Pt1 counts that element's sites, in the structure's order.", "The formation energy is relative to fcc Ca, hcp Sc (ferromagnetic in r²SCAN, unlike the real metal; the moments lower that metal by about 40 meV per Sc atom), fcc Pt and diamond Si.", "Our list of phases has no other structure of this formula, so none was compared."], "values": {"formation_energy_eV_per_atom": -1.073, "energy_above_hull_meV_per_atom": 71, "cohesive_energy_eV_per_atom": 5.57, "band_gap_eV": 0.0, "states_at_fermi_level_per_eV_per_atom": 0.43, "unenhanced_sommerfeld_coefficient_mJ_per_K2_per_mol_of_atoms": 1.02, "density_g_per_cm3": 8.96, "volume_Å3_per_atom": 18.33, "magnetic_order": "none", "formation_energy_with_spin_orbit_eV_per_atom": -1.057, "band_gap_with_spin_orbit_eV": 0.0, "states_at_fermi_level_with_spin_orbit_per_eV_per_atom": 0.46, "dimensions_of_bonding": 3, "is_polar": false, "nearest_neighbours_Å": {"Pt–Si": 2.36, "Sc–Pt": 2.62, "Ca–Pt": 3.18}, "neighbours": {"Ca": "8 Pt (4 at 3.18 and 4 at 3.26 Å), 6 Si (4 at 3.18 and 2 at 3.46 Å) and 2 Sc at 3.46 Å [1 more Si at 3.81 Å]", "Sc": "4 Pt at 2.62 Å, 4 Si at 2.95 Å and 4 Ca at 3.46 Å [distorted cuboctahedron]", "Pt1 and Pt2": "4 Si at 2.46 Å, 4 Pt at 2.95 Å and 4 Ca at 3.26 Å", "Pt3": "3 Si (1 at 2.36 and 2 at 2.62 Å), 2 Sc at 2.62 Å and 4 Ca at 3.18 Å", "Si1": "4 Pt at 2.62 Å, 4 Sc at 2.95 Å and 4 Ca at 3.46 Å [distorted cuboctahedron]", "Si2": "5 Pt (1 at 2.36 and 4 at 2.46 Å) and 4 Ca at 3.18 Å [1 more Ca at 3.81 Å]"}, "shortest_distances_of_other_pairs_Å": {"Si–Si": 3.95}, "lowest_mixture_of_other_formulas": [{"formula": "CaPtSi", "space_group": "P2_13", "share_of_atoms": 0.45, "formation_energy_eV_per_atom": -1.071, "structure_is_from": "the Materials Project"}, {"formula": "Sc2Pt3Si2", "space_group": "Pbam", "share_of_atoms": 0.35, "formation_energy_eV_per_atom": -1.274, "structure_is_from": "the Materials Project"}, {"formula": "CaPt2Si", "space_group": "Cmcm", "share_of_atoms": 0.2, "formation_energy_eV_per_atom": -1.082, "structure_is_from": "our own calculations"}], "energy_above_that_mixture_meV_per_atom": 71}, "structure": {"cell": {"a": 4.175, "c": 10.519}, "sites": [["Ca", "2g", 0, 0.5, 0.2623], ["Sc", "1a", 0, 0, 0], ["Pt", "1c", 0.5, 0.5, 0.5], ["Pt", "1d", 0, 0, 0.5], ["Pt", "2g", 0, 0.5, 0.8491], ["Si", "1b", 0.5, 0.5, 0], ["Si", "2g", 0, 0.5, 0.6245]], "relaxed_in": "r²SCAN", "before_relaxation": {"source": "a calculated one from the Alexandria database", "space_group": "P-4m2", "cell": {"a": 4.169, "c": 10.71}, "sites": [["Ca", "2g", 0, 0.5, 0.2623], ["Sc", "1a", 0, 0, 0], ["Pt", "1c", 0.5, 0.5, 0.5], ["Pt", "1d", 0, 0, 0.5], ["Pt", "2g", 0, 0.5, 0.848], ["Si", "1b", 0.5, 0.5, 0], ["Si", "2g", 0, 0.5, 0.6259]]}}, "notes_on_the_results": {"notes": ["No lower state came from starting with parallel or opposed spins."]}, "run_times": {"relaxation_and_ground_state": ["The learned potential PET-MAD, first guess at the structure, which DFT may not use (10 atoms): 10 s on 4 vCPUs (AMD EPYC).", "Our DFT code, r²SCAN single point, 9 runs (10 atoms): from 12 s (196 k-points, light settings) to 24 s (486 k-points) on 4 vCPUs, summing to 2.8 min.", "Our DFT code, r²SCAN single point, 3 runs (20 atoms, spin-polarised, light settings): from 17 s (98 k-points) to 28 s (128 k-points) on 16 vCPUs (AMD EPYC), summing to 65 s.", "Our DFT code, r²SCAN relaxation (10 atoms, 196 k-points, 4 steps): 22 s on 4 vCPUs (Intel Xeon).", "Our DFT code, r²SCAN single point with band energies (10 atoms, 256 k-points, bands at 126 k-points): 9 s on 16 vCPUs (AMD EPYC).", "Our DFT code, r²SCAN single point with density of states (10 atoms, 147 k-points, 1,176-point k-mesh for the density of states): 16 s on 4 vCPUs (AMD EPYC).", "Our DFT code, r²SCAN+SOC single point with density of states (10 atoms, 147 k-points, 1,176-point k-mesh for the density of states): 33 s on 16 vCPUs (AMD EPYC).", "Together these used 43 vCPU-minutes."]}}